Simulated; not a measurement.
{"formula": "Ca2MgNi2", "space_group": "C2/c", "property": "optical response and colour of a metal", "method": {"name": "r²SCAN", "program": "dft", "known_error": "In our tests on 21 metals, its reflectance near 633 nm missed the measured one by 4 percentage points in the median, but by 19 to 28 in copper, TiN and AuAl₂, and in an earlier test by 38 in VN."}, "notes": ["The spectrum is that of independent particles, without local fields or spin–orbit coupling. The free electrons' damping isn't calculated, but taken as 0.1 eV. The transitions between bands are smeared by 0.1 eV, and their lifetimes, which would smooth peaks and dips, are left out.", "A reflectance is a flat surface's at normal incidence, and the colour is that of its mirror reflection in daylight. They and ε are means over polarisations. The film is free-standing and has that mean ε, and the sunlight is AM1.5G. The sphere is far smaller than the wavelength, and a value for a range is a mean over photon energy. The dip is the lowest clear local minimum from 390 to 750 nm, and its place is only rough.", "The lowest plasmon is taken as the first energy at which ε₁ rises through zero with an ε₂ under 2, or under 5 if that zero is sharp. The strongest peak of energy loss can lie far higher."], "structure": {"cell": {"a": 9.871, "b": 5.695, "c": 7.697, "beta": 103}, "sites": [["Ca", "8f", 0.1484, 0.1382, 0.1466], ["Mg", "4e", 0, 0.6099, 0.25], ["Ni", "8f", 0.1481, 0.3474, 0.5044]], "relaxed_in": "r²SCAN", "starting_structure": "a calculated one from the Alexandria database"}, "values": {"unscreened_plasma_energy_of_free_electrons_eV": 3.17, "least_unscreened_plasma_energy_over_polarisations_eV": 2.72, "polarisation_of_plasmon_and_onset": "in the direction in which the crystal conducts best", "lowest_plasmon_eV": 6.97, "interband_onset_eV": null, "reflectance_percent": {"450 nm": 55, "550 nm": 59, "633 nm": 60, "650 nm": 61}, "permittivity_at_633_nm": {"ε1": -7.1, "ε2": 15}, "dip_in_reflectance": {"wavelength_nm": 440, "reflectance_percent": 55}, "interband_ε2": {"0.5 eV": 69, "0.75 eV": 49, "1 eV": 32, "1.25 eV": 30, "1.5 eV": 23, "2 eV": 15, "3 eV": 9.5, "5 eV": 2.0}, "plasmonic_quality_−ε1/ε2_at_633_nm": 0.46, "colour_CIELAB": {"L*": 81, "a*": 0, "b*": 3, "C*": 3}, "sunlight_absorbed_by_an_opaque_piece_percent": 38, "daylight_through_a_10_nm_film_percent": 31, "width_of_hyperbolic_range_eV": 0.0, "absorption_of_a_small_sphere_in_water_um2_per_um3": {"400 to 700 nm": 22, "700 to 1350 nm": 5.6}, "mean_interband_ε2_from_800_to_2500_nm": 39}, "ground_state": {"method": "r²SCAN", "program": "dft", "energy_above_hull_meV_per_atom": 37, "magnetic_order": "none"}, "notes_on_the_results": {"notes": ["The free electrons' plasma energy is 3.17 eV (3.5 at 26° from a, 3.2 along b and 2.7 at 39° from c). The plasmon is given for light polarised in the direction in which the crystal conducts best. With the transitions between bands, the lowest plasmon lies at 6.97 eV, where that polarisation's ε₁ rises through zero and ε₂, with the free electrons' part, is 1.7.", "For light polarised in the direction in which the crystal conducts best, the ε₂ of the transitions between bands is already over 1 at 0.3 eV, the lowest energy that is looked at, so no onset is given. A clear window, in which it stays under 1 just above the plasmon, is looked for only where the plasmon lies under 5 eV.", "At 633 nm, by axis, ε is −12 + 16i at 23° from a, −4.7 + 17i at 36° from c and −4.3 + 13i along b. Depending on the polarisation, the reflectance runs from 55 to 68%, a contrast of 13 points.", "Between 0.5 and 5 eV, a small sphere of it in water absorbs with its most prominent peak at 4.66 eV, where its cross-section for each volume is 196 μm² per μm³ and ε is −2.8 + 1.7i. The sphere's plasmon needs ε₁ near −3.5 and a small ε₂.", "From 6.96 eV to 7.37 eV, ε₁ is negative for one polarisation and positive for another, and that is the widest of several such stretches. But to count as hyperbolic it has to be larger in size than ε₂ in both, and no such range is 0.05 eV wide. Within that stretch it comes nearest at 7.08 eV, where ε is −0.21 + 2.2i at 24° from c and 0.13 + 1.8i at 11° from a."]}, "run_times": {"this_property": ["r²SCAN single point with independent-particle optics (10 atoms, 300 k-points, 150-point k-mesh for the optics, 168 bands, k·p interpolation between the k-points): 78 s on 16 vCPUs (Intel Xeon)."]}}